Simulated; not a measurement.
{"formula": "CoPt12Ga3", "space_group": "P4/mmm", "property": "plasma frequency and Fermi velocity", "method": {"name": "r²SCAN", "program": "The DFT code and BoltzTraP2 26.3.1", "known_error": "In our tests on 28 metals, its plasma frequencies missed the measured ones by 13% in the median and were mostly too high, most of all in the magnets Fe and FeSn, at 1.7 and 2.6 times the measured."}, "notes": ["BoltzTraP2 interpolated the bands from 1467 irreducible k-points. The sums over the Fermi surface are at 300 K, without spin–orbit coupling. The plasma frequency is Drude's, unscreened. All electrons are taken to have one mean free path λ, which isn't calculated. Correlations that make electrons heavier are left out.", "These are the figures of the magnetic order that is given, and can change much with that order.", "The remaining notes are on the crystal's structure and ground state.", "r²SCAN puts the magnetic metals Cr, Fe and Co too low in energy beside many of their compounds, so one that has been made can seem unstable, most of all where that element is among its competing phases.", "r²SCAN can give a metal moments that are too large, or that the real one lacks, and can choose the wrong order."], "caution": "The crystal's structure or ground state is in some doubt; see the notes after the results.", "values": {"plasma_frequency_eV": 4.26, "rms_fermi_velocity_1e5_m_per_s": 3.79, "resistivity_times_mean_free_path_1e-16_ohm_m2": 11.0, "lowest_plasma_frequency_eV": 3.57, "highest_plasma_frequency_eV": 4.56, "resistivity_times_mean_free_path_along_best_axis_1e-16_ohm_m2": 9.65, "resistivity_times_mean_free_path_along_worst_axis_1e-16_ohm_m2": 15.3, "spin_polarisation_of_current_percent": 5}, "structure": {"cell": {"a": 3.897, "c": 15.62}, "sites": [["Co", "1a", 0, 0, 0], ["Pt", "1c", 0.5, 0.5, 0], ["Pt", "1d", 0.5, 0.5, 0.5], ["Pt", "2h", 0.5, 0.5, 0.2489], ["Pt", "4i", 0, 0.5, 0.1228], ["Pt", "4i", 0, 0.5, 0.3745], ["Ga", "1b", 0, 0, 0.5], ["Ga", "2g", 0, 0, 0.2502]], "relaxed_in": "r²SCAN", "starting_structure": "a calculated one from the Alexandria database"}, "ground_state": {"method": "r²SCAN", "program": "dft", "energy_above_hull_meV_per_atom": 21, "magnetic_order": "ferromagnetic", "kind_of_order_is_decided_in_this_method": false}, "notes_on_the_results": {"notes": ["The plasma frequency is 4.56 eV in the ab plane and 3.57 along c, with a root mean square of 4.26.", "The resistivity times λ is 9.65 × 10⁻¹⁶ Ω m² in the ab plane and 15.3 along c, with a harmonic mean of 11.0.", "The mean plasma frequency is 3.09 eV for the majority spin and 2.93 eV for the minority spin, which add in squares. In these sums the two spins have 0.38 and 0.33 states per eV and atom, with root-mean-square velocities of 3.75 and 3.82 × 10⁵ m/s. With one relaxation time, the current's spin polarisation is 5%, in favour of the majority spin.", "The remaining notes are on the crystal's structure and ground state.", "The magnetic order is undecided, since the lowest states are too close to rank with confidence."]}, "run_times": {"this_property": ["r²SCAN single point with band energies, 14 runs (16 atoms, 1,152 k-points, spin-polarised): from 39 s (bands at 44 k-points) to 3.7 min (bands at 320 k-points) on 16 vCPUs, summing to 29 min.", "BoltzTraP2, band interpolation and Boltzmann transport, 5 runs (16 atoms): from 4 s (24 bands, 44 irreducible k-points) to 25 s (24 bands, 1,467 irreducible k-points) on 4 vCPUs (AMD EPYC), summing to 49 s.", "Together these used 7.9 vCPU-hours."]}}